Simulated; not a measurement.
{"material": "amorphous Sn₅₂Si₂₆Zn₂₂ oxide", "family": "amorphous oxide semiconductors", "design": {"base": "Sn", "second": "Si", "second_percent": 26, "third": "Zn", "third_percent": 22, "fourth": null, "fourth_percent": 0}, "nominal_atomic_percent": {"O": 64.03, "Si": 9.35, "Sn": 18.71, "Zn": 7.91}, "method": "One cell of this glass, which learned potentials quenched from the melt and DFT then relaxed. One cell's values scatter about the glass's. Springs kept the hot anions from pairing. So fast a quench leaves more disorder than a real glass has, and the composition may really crystallise or unmix. VASP then calculated the cells in r²SCAN+rVV10 at one k-point, without spin. A cell counts as relaxed if no force is over 0.15 eV/Å. A learned potential proposes how the ions follow a strain or a field, and directions in which it slides are pinned. That can leave one cell's modulus a fifth too high. The moduli are Voigt's averages, an upper bound. Neighbours are counted within 1.32 times the cation's usual distance to its three nearest anions, and their means are over the cations. The mean bond length averages each kind of bond's median. The formation energy is from the elements' crystals and molecules, whose runs had their own cutoff and k-meshes, with no correction. The electrons' responses are plain r²SCAN's. ε∞ is from our DFT code, by perturbation theory on a 3×3×3 mesh, with the cells as VASP had relaxed them. The ions' part of κ is VASP's, with Born charges from a finite field at one k-point. The spectrum is VASP's, of independent electrons on a 3×3×3 mesh, with the empty bands raised by HSE06's shift. Tauc's line is fitted where α is 30,000 to 200,000 per cm, and no gap is given where it ends well below the cells' lowest transitions. The index is at 633 nm, from our DFT code's ε∞, with that spectrum's dispersion.", "check_against_measurements": {"summary": "Against measurements on dense films and bulk glasses of oxides and oxynitrides, this method's mean error, and its root-mean-square error in a change, were: density 1% low and 5% (45 cases); Young's modulus 18% low and 21% (29 cases); index 1% high and 3% (34 cases); dielectric constant κ 3% low and 37% (76 cases); Tauc gap 13% low and 23% (31 cases, and 1 with no value). Over amorphous materials of all sorts, they were 1% high and 2% for 50 bond lengths, and 1% high and 13% for 53 coordination numbers. No formation energy or thermal conductivity was compared. Those cases had ε∞ from VASP's finite field at one k-point, so the index and κ with our DFT code's ε∞ haven't been compared with measurements.", "properties": {"density": {"bar": "met", "least_change_taken_as_resolved": "12%"}, "Young's modulus": {"bar": "missed, with an error in a change of 21% (23% among films), against a bar of 11% and 64% for predicting no change", "least_change_taken_as_resolved": "26%"}, "refractive index": {"bar": "missed, with an error in a change of 4.1% among films, against a bar of 3.5% and 19% for predicting no change", "least_change_taken_as_resolved": "7%"}, "dielectric constant κ": {"bar": "missed, with an error in a change of 37% (45% among films), against a bar of 15% and 90% for predicting no change", "least_change_taken_as_resolved": "57%"}, "mean bond length": {"bar": "missed, with an error in a change of 2.7% among films, against a bar of 2% and 22% for predicting no change", "least_change_taken_as_resolved": "4%"}, "mean coordination number": {"bar": "missed, with an error in a change of 13% (15% among films), against a bar of 10% and 69% for predicting no change", "least_change_taken_as_resolved": "17%"}}}, "atoms_in_the_cell": {"O": 66, "Si": 10, "Sn": 19, "Zn": 8}, "density_g_per_cm3": 5.14, "youngs_modulus_gpa": 98.808, "mean_coordination": 5.054, "mean_bond_length_angstrom": 1.952, "formation_energy_ev_per_atom": -2.038, "static_dielectric_constant": 11.266, "refractive_index": 1.907, "bulk_modulus_gpa": 90.888, "shear_modulus_gpa": 37.461, "electronic_dielectric_constant": 3.516, "hse06_gap_between_levels_at_gamma_ev": 2.818, "failures": [], "structure_from_the_learned_potential": {"cubic_cell_side_angstrom": 11.015, "positions_angstrom": {"O": [[10.946, 0.033, 0.372], [5.944, 0.127, 9.085], [7.904, 2.463, 10.707], [3.202, 10.249, 7.852], [6.889, 10.495, 6.37], [2.755, 9.005, 10.714], [2.691, 0.856, 4.421], [5.136, 8.53, 8.945], [10.52, 7.834, 5.751], [10.768, 8.4, 10.983], [3.689, 3.213, 9.079], [2.834, 0.887, 10.055], [4.626, 1.197, 6.09], [9.372, 6.571, 7.763], [3.798, 3.215, 3.267], [6.277, 4.468, 3.912], [10.135, 3.367, 4.353], [2.49, 7.003, 4.531], [8.701, 6.102, 4.002], [4.256, 8.677, 5.917], [8.376, 1.493, 7.196], [10.977, 6.016, 9.787], [9.432, 10.425, 5.475], [2.275, 10.742, 1.97], [1.547, 9.823, 5.793], [9.051, 4.554, 9.603], [10.785, 3.004, 0.723], [1.272, 2.118, 2.622], [7.293, 5.243, 6.325], [10.969, 1.594, 6.168], [7.613, 6.552, 0.729], [10.171, 1.501, 9.186], [0.462, 8.401, 2.897], [0.308, 5.455, 4.853], [3.236, 7.951, 2.124], [6.377, 1.41, 2.097], [5.842, 7.304, 2.819], [4.122, 5.886, 8.004], [1.114, 4.645, 2.341], [2.425, 3.135, 0.42], [7.458, 8.632, 10.08], [7.451, 10.572, 3.71], [7.848, 8.366, 4.945], [6.089, 4.558, 1.25], [8.551, 4.35, 2.018], [8.227, 10.976, 0.255], [0.266, 0.063, 3.593], [1.713, 6.74, 0.553], [4.898, 2.151, 0.137], [8.95, 1.416, 2.648], [10.345, 6.274, 1.47], [5.086, 10.301, 0.393], [7.202, 1.946, 4.638], [0.704, 5.326, 7.449], [0.654, 10.368, 8.219], [9.875, 3.942, 7.509], [2.221, 3.522, 6.105], [8.98, 9.966, 8.428], [6.599, 2.873, 8.187], [1.871, 7.941, 7.587], [5.173, 3.74, 6.203], [6.417, 5.331, 9.607], [4.576, 9.767, 3.725], [5.114, 6.31, 5.394], [6.954, 7.773, 7.312], [4.349, 6.817, 11.011]], "Si": [[6.009, 4.937, 5.398], [1.82, 9.546, 7.375], [7.847, 9.928, 5.13], [1.203, 3.264, 1.488], [1.734, 0.679, 3.135], [3.083, 7.634, 0.524], [3.46, 2.379, 10.432], [0.087, 6.815, 0.163], [7.455, 1.124, 3.269], [10.267, 5.406, 8.431]], "Sn": [[3.562, 2.619, 5.06], [5.158, 4.285, 8.381], [9.573, 1.427, 0.679], [0.034, 9.332, 4.558], [0.264, 3.68, 6.019], [7.758, 4.563, 0.137], [7.038, 9.533, 8.319], [8.659, 2.811, 8.688], [1.227, 6.739, 6.122], [7.09, 5.81, 2.66], [6.5, 1.63, 6.49], [8.54, 6.832, 5.995], [6.408, 0.8, 0.087], [4.346, 7.795, 4.005], [4.969, 7.41, 7.175], [10.182, 4.984, 3.088], [4.029, 10.183, 9.656], [6.176, 7.186, 10.473], [10.049, 0.322, 7.414]], "Zn": [[4.08, 10.088, 1.981], [5.256, 3.153, 2.162], [10.139, 1.485, 4.302], [0.766, 9.538, 1.309], [9.26, 9.407, 10.41], [3.874, 10.516, 5.386], [1.58, 6.709, 2.778], [0.922, 0.532, 9.832]]}}, "structure_relaxed_by_dft": {"cubic_cell_side_angstrom": 10.996, "positions_angstrom": {"O": [[10.945, 0.053, 0.395], [5.947, 0.144, 9.045], [7.882, 2.463, 10.682], [3.205, 10.253, 7.819], [6.871, 10.461, 6.353], [2.737, 8.997, 10.665], [2.686, 0.872, 4.408], [5.117, 8.526, 8.92], [10.51, 7.81, 5.76], [10.736, 8.392, 10.99], [3.679, 3.214, 9.044], [2.836, 0.892, 10.034], [4.616, 1.202, 6.088], [9.348, 6.566, 7.768], [3.79, 3.257, 3.273], [6.271, 4.448, 3.899], [10.099, 3.349, 4.358], [2.509, 6.969, 4.52], [8.688, 6.08, 4.009], [4.234, 8.671, 5.903], [8.368, 1.472, 7.193], [10.96, 6.011, 9.789], [9.413, 10.404, 5.467], [2.284, 10.719, 1.965], [1.539, 9.809, 5.777], [9.048, 4.545, 9.594], [10.754, 3.022, 0.714], [1.26, 2.111, 2.597], [7.282, 5.211, 6.327], [10.961, 1.585, 6.176], [7.617, 6.547, 0.731], [10.151, 1.502, 9.185], [0.482, 8.376, 2.909], [0.308, 5.438, 4.846], [3.257, 7.987, 2.104], [6.353, 1.406, 2.089], [5.824, 7.278, 2.787], [4.092, 5.876, 7.97], [1.112, 4.641, 2.346], [2.42, 3.143, 0.411], [7.434, 8.613, 10.071], [7.449, 10.547, 3.69], [7.84, 8.336, 4.931], [6.073, 4.56, 1.235], [8.535, 4.318, 2.016], [8.212, 10.956, 0.248], [0.263, 0.052, 3.582], [1.699, 6.741, 0.582], [4.897, 2.171, 0.128], [8.933, 1.416, 2.637], [10.313, 6.254, 1.491], [5.088, 10.28, 0.373], [7.186, 1.932, 4.642], [0.702, 5.316, 7.457], [0.662, 10.335, 8.215], [9.844, 3.94, 7.494], [2.205, 3.522, 6.091], [8.965, 9.941, 8.419], [6.589, 2.873, 8.163], [1.914, 7.919, 7.56], [5.135, 3.756, 6.19], [6.406, 5.333, 9.577], [4.607, 9.763, 3.718], [5.141, 6.323, 5.373], [6.936, 7.748, 7.295], [4.324, 6.8, 10.976]], "Si": [[6.001, 4.926, 5.385], [1.83, 9.527, 7.356], [7.83, 9.9, 5.111], [1.195, 3.269, 1.475], [1.728, 0.678, 3.122], [3.067, 7.636, 0.514], [3.454, 2.387, 10.404], [0.074, 6.806, 0.186], [7.437, 1.122, 3.26], [10.247, 5.399, 8.437]], "Sn": [[3.557, 2.628, 5.057], [5.148, 4.286, 8.347], [9.556, 1.429, 0.673], [0.026, 9.306, 4.559], [0.249, 3.667, 6.019], [7.753, 4.559, 0.138], [7.025, 9.504, 8.304], [8.64, 2.808, 8.67], [1.24, 6.711, 6.114], [7.086, 5.794, 2.658], [6.495, 1.595, 6.492], [8.519, 6.809, 6.0], [6.4, 0.805, 0.076], [4.351, 7.792, 3.991], [4.944, 7.407, 7.161], [10.153, 4.957, 3.094], [4.024, 10.177, 9.625], [6.16, 7.167, 10.479], [10.041, 0.311, 7.416]], "Zn": [[4.08, 10.041, 1.967], [5.235, 3.145, 2.143], [10.112, 1.465, 4.308], [0.755, 9.53, 1.328], [9.23, 9.382, 10.413], [3.874, 10.51, 5.367], [1.573, 6.674, 2.784], [0.931, 0.518, 9.821]]}}, "run_times": ["melt and quench on the learned potential PET-MAD-S 1.6, 6 runs (100 to 103 atoms): 7,592 to 16,933 s each on 4 vCPUs (AMD EPYC, Intel Xeon).", "r²SCAN response to a field in our DFT code, 4 runs (100 to 103 atoms): 28 to 30 s each on one H100."]}